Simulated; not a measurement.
{"formula": "Ca2InAlO5", "space_group": "Cmc2_1", "property": "dielectric response", "method": {"name": "r²SCAN perturbation theory, at 0 K", "program": "dft", "known_error": "In our tests against measurements, in r²SCAN, electronic permittivities of main-group and closed-shell compounds were typically 4% too high (65 crystals), and static ones under 20 were 4% off (85, mostly measured at room temperature)."}, "notes": ["The indices and the reflectance, at normal incidence, hold well below the gap and above the vibrations, and the polarisability is by Clausius and Mossotti's relation. A single permittivity is a mean over directions, and the single index and the reflectance follow from the mean electronic permittivity. The principal indices are listed lowest first, and the birefringence is their spread.", "Tensors have x along a and y in the plane of a and b, and a Born tensor is that of the atom at its site's listed position, with a row for each direction of the field. An element's sites are numbered in the structure's order.", "The listed frequencies are harmonic, at Γ and transverse, with each degenerate set given once. Stability away from Γ wasn't calculated.", "The static permittivity is for a cell that keeps its shape, so it leaves out any part from a piezoelectric strain.", "The remaining notes are on the crystal's structure and ground state.", "The gap in r²SCAN is typically 20 to 30% too narrow, by our tests."], "values": {"static_permittivity": 14.2, "electronic_permittivity": 3.61, "ionic_permittivity": 10.6, "refractive_index": 1.9, "principal_refractive_indices": [1.868, 1.91, 1.924], "birefringence": 0.056, "reflectance_below_the_gap": 0.096, "electronic_polarisability_Å3_per_formula_unit": 12.1, "static_permittivity_tensor": [[12.6, 0, 0], [0, 16.0, 0], [0, 0, 14.0]], "electronic_permittivity_tensor": [[3.7, 0, 0], [0, 3.65, 0], [0, 0, 3.49]], "born_charges_e": [{"site": "Ca1", "mean": 2.42, "tensor": [[2.26, 0, 0], [0, 2.46, 0.07], [0, 0.16, 2.56]]}, {"site": "Ca2", "mean": 2.43, "tensor": [[2.45, 0, 0], [0, 2.39, 0.03], [0, 0.13, 2.44]]}, {"site": "In", "mean": 3.08, "tensor": [[3.52, 0, 0], [0, 3.1, -0.03], [0, -0.12, 2.63]]}, {"site": "Al", "mean": 2.81, "tensor": [[2.62, 0, 0], [0, 3.44, -0.2], [0, -0.01, 2.36]]}, {"site": "O1", "mean": -2.07, "tensor": [[-2.22, 0, 0], [0, -2.35, -0.05], [0, -0.04, -1.63]]}, {"site": "O2", "mean": -2.22, "tensor": [[-2.54, 0, 0], [0, -1.85, 0.16], [0, 0.08, -2.26]]}, {"site": "O3", "mean": -2.12, "tensor": [[-2.16, 0, 0], [0, -2.23, 0.1], [0, -0.05, -1.96]]}, {"site": "O4", "mean": -2.21, "tensor": [[-1.87, 0, 0], [0, -2.78, -0.17], [0, -0.19, -2.0]]}, {"site": "O5", "mean": -2.12, "tensor": [[-2.05, 0, 0], [0, -2.18, -0.18], [0, -0.04, -2.13]]}], "infrared_active_frequencies_cm-1": [85, 94, 125, 126, 158, 163, 169, 208, 216, 228, 229, 239, 240, 262, 272, 281, 286, 291, 314, 324, 329, 331, 331, 350, 359, 373, 381, 419, 421, 461, 478, 489, 498, 518, 545, 552, 576, 628, 630, 692, 710, 781], "permittivity_that_each_adds": [0.0, 0.65, 0.11, 0.1, 0.11, 0.0, 0.09, 0.26, 1.24, 1.95, 0.03, 0.05, 0.48, 0.0, 1.18, 0.01, 0.01, 0.02, 1.55, 0.02, 0.64, 0.18, 0.0, 0.05, 0.1, 0.3, 0.19, 0.66, 0.0, 0.15, 0.03, 0.04, 0.02, 0.0, 0.07, 0.03, 0.02, 0.01, 0.0, 0.14, 0.12, 0.0], "other_optical_frequencies_cm-1": [81, 120, 155, 211, 287, 310, 351, 424, 692], "highest_polar_longitudinal_frequency_cm-1": 784}, "structure": {"cell": {"a": 3.238, "b": 12.924, "c": 10.395}, "sites": [["Ca", "4a", 0, 0.094, 0], ["Ca", "4a", 0, 0.1472, 0.372], ["In", "4a", 0, 0.2156, 0.6545], ["Al", "4a", 0, 0.4749, 0.2334], ["O", "4a", 0, 0.0447, 0.6563], ["O", "4a", 0, 0.2748, 0.0123], ["O", "4a", 0, 0.3232, 0.2845], ["O", "4a", 0, 0.3802, 0.6815], ["O", "4a", 0, 0.49, 0.8981]], "relaxed_in": "r²SCAN", "starting_structure": "a calculated one from the Alexandria database"}, "ground_state": {"method": "r²SCAN", "program": "dft", "energy_above_hull_meV_per_atom": 56, "magnetic_order": "none"}, "notes_on_the_results": {"notes": ["Of the 10.6 that the ions add to the mean permittivity, 1.95 comes from the vibration at 228 cm⁻¹ (kinetic energy 55% Ca and 30% O), 1.55 from that at 314 cm⁻¹ (71% O and 21% Ca) and 1.24 from that at 216 cm⁻¹ (55% O, 20% Al, 15% Ca and 10% In). The lowest vibration that adds 0.1 or more is at 94 cm⁻¹ (57% In, 20% O, 13% Al and 10% Ca), and adds 0.65. The polar vibrations' mean frequency, weighted by what each adds and taken over inverse squares, is 217 cm⁻¹.", "The lowest optical vibration's kinetic energy is 65% In, 19% O and 11% Ca, and the highest one's 56% O and 43% Al."]}, "run_times": {"this_property": ["r²SCAN DFPT Γ-point phonons, permittivity and Born charges with their ground state (18 atoms, 81 k-points, further k-points of its own for the field's response): 53 s on 16 vCPUs (Intel Xeon)."]}}